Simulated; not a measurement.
{"formula": "Ti2V2Mo5", "space_group": "P1", "property": "relaxed structure and formation energy", "method": {"name": "r²SCAN", "program": "dft", "known_error": "On magnetic metals in our tests, it missed measured formation enthalpies by 0.08 eV per atom and volumes by 2% on average. Its competing phases and elements may have used any of our builds. Put on one zero, their energies agreed within 0.13 meV per atom in nine of ten, but about one magnetic run in fifty ended in another state."}, "notes": ["A learned potential took the relaxation's first steps, and DFT finished it. No distortion of lower symmetry was looked for, except any that an order of spins or orbitals brings, so the crystal may be unstable against one.", "The hull is built from a list of measured and predicted phases of these elements, in the same method. Most of those were relaxed by a learned potential and then loosely by DFT, which in a few left the potential's cell as it was.", "In our tests the cohesive energies of 22 transition metals missed by 0.4 eV per atom on average, and a compound carries its elements' errors in proportion.", "The states at the Fermi level are averaged over about 0.1 eV.", "A label such as Ti1 counts that element's sites, in the structure's order.", "The formation energy is relative to ω-Ti (lower in r²SCAN than its usual form), bcc V and bcc Mo.", "Our list of phases has no other structure of this formula, so none was compared."], "caution": "Some of these results are doubtful; see the notes after them.", "structure": {"cell": {"a": 5.167, "b": 6.822, "c": 8.709, "alpha": 107.88, "beta": 90.82, "gamma": 109.57}, "sites": [["Ti", "1a", 0, 0, 0], ["Ti", "1a", 0.114, 0.4547, 0.117], ["Ti", "1a", 0.5565, 0.2273, 0.5607], ["Ti", "1a", 0.6814, 0.681, 0.6749], ["V", "1a", 0.1191, 0.4529, 0.6107], ["V", "1a", 0.2498, 0.8993, 0.7192], ["V", "1a", 0.6896, 0.6795, 0.1691], ["V", "1a", 0.7918, 0.1239, 0.2825], ["Mo", "1a", 0.2359, 0.9011, 0.2314], ["Mo", "1a", 0.3409, 0.3422, 0.8378], ["Mo", "1a", 0.3437, 0.3418, 0.3364], ["Mo", "1a", 0.4429, 0.7845, 0.9508], ["Mo", "1a", 0.4497, 0.7831, 0.4427], ["Mo", "1a", 0.5595, 0.2286, 0.0575], ["Mo", "1a", 0.7921, 0.1241, 0.7819], ["Mo", "1a", 0.8951, 0.5605, 0.395], ["Mo", "1a", 0.8972, 0.5617, 0.8891], ["Mo", "1a", 0.9975, 0.006, 0.5033]], "relaxed_in": "r²SCAN", "before_relaxation": {"source": "a calculated one from the Alexandria database", "space_group": "P1", "cell": {"a": 5.19, "b": 6.838, "c": 8.761, "alpha": 107.89, "beta": 90.86, "gamma": 109.68}, "sites": [["Ti", "1a", 0, 0, 0], ["Ti", "1a", 0.1133, 0.4537, 0.1169], ["Ti", "1a", 0.554, 0.226, 0.5609], ["Ti", "1a", 0.6798, 0.6792, 0.6747], ["V", "1a", 0.1165, 0.4526, 0.6114], ["V", "1a", 0.2463, 0.8978, 0.7201], ["V", "1a", 0.6868, 0.6794, 0.1694], ["V", "1a", 0.7897, 0.1233, 0.2831], ["Mo", "1a", 0.2337, 0.8997, 0.2306], ["Mo", "1a", 0.3392, 0.341, 0.8373], ["Mo", "1a", 0.3403, 0.3407, 0.337], ["Mo", "1a", 0.4434, 0.7838, 0.9502], ["Mo", "1a", 0.4483, 0.7822, 0.4438], ["Mo", "1a", 0.5588, 0.2282, 0.0587], ["Mo", "1a", 0.7895, 0.122, 0.7818], ["Mo", "1a", 0.893, 0.5587, 0.3949], ["Mo", "1a", 0.896, 0.5615, 0.8896], ["Mo", "1a", 0.9967, 0.0059, 0.5033]]}}, "values": {"formation_energy_eV_per_atom": -0.1, "energy_above_hull_meV_per_atom": 35, "cohesive_energy_eV_per_atom": 5.31, "band_gap_eV": 0.0, "states_at_fermi_level_per_eV_per_atom": 0.89, "unenhanced_sommerfeld_coefficient_mJ_per_K2_per_mol_of_atoms": 2.09, "density_g_per_cm3": 8.24, "volume_Å3_per_atom": 15.16, "magnetic_order": "antiferromagnetic", "kind_of_order_is_decided_in_this_method": false, "net_moment_μB_per_formula_unit": 0.0, "dimensions_of_bonding": 3, "is_polar": true, "nearest_neighbours_Å": {"Mo–Mo": 2.59, "V–Mo": 2.6, "Ti–Mo": 2.62}, "neighbours": {"Ti1": "9 Mo (5 at 2.65 to 2.74 and 4 at 3.08 to 3.17 Å), 3 V (1 at 2.71, 1 at 2.79 and 1 at 3.04 Å) and 2 Ti at 2.80 and 3.02 Å", "Ti2": "10 Mo (6 at 2.66 to 2.74 and 4 at 3.07 to 3.14 Å), 1 Ti at 2.80 Å and 3 V (1 at 2.81, 1 at 3.04 and 1 at 3.08 Å)", "Ti3": "9 Mo at 2.65 to 3.12 Å, 4 V at 2.73 to 3.10 Å and 1 Ti at 2.78 Å", "Ti4": "8 Mo (5 at 2.62 to 2.73 and 3 at 3.08 to 3.17 Å), 4 V at 2.75 to 3.12 Å and 2 Ti at 2.78 and 3.02 Å", "V1": "8 Mo (5 at 2.60 to 2.74 and 3 at 3.11 to 3.15 Å), 2 V at 2.73 and 3.07 Å and 4 Ti (2 at 2.75, 1 at 3.10 and 1 at 3.12 Å)", "V2": "9 Mo (5 at 2.64 to 2.75 and 4 at 3.11 to 3.19 Å), 1 V at 2.73 Å and 4 Ti at 2.77 to 3.04 Å", "V3": "10 Mo at 2.67 to 3.16 Å, 1 V at 2.74 Å and 3 Ti (1 at 2.81 and 2 at 3.04 Å)", "V4": "9 Mo (5 at 2.63 to 2.72 and 4 at 3.11 to 3.15 Å), 3 Ti (1 at 2.71, 1 at 2.73 and 1 at 3.08 Å) and 2 V at 2.74 and 3.07 Å", "Mo1": "7 Mo (4 at 2.59 to 2.71 and 3 at 3.12 to 3.20 Å), 4 V (2 at 2.67 to 2.72 and 2 at 3.12 to 3.16 Å) and 3 Ti (1 at 2.71, 1 at 2.74 and 1 at 3.07 Å)", "Mo2 and Mo6": "7 Mo (4 at 2.64 to 2.73 and 3 at 3.10 to 3.15 Å), 4 Ti (2 at 2.68 to 2.74 and 2 at 3.13 to 3.14 Å) and 3 V (2 at 2.68 to 2.76 and 1 at 3.11 to 3.14 Å)", "Mo3 and Mo4": "4 Ti (2 at 2.66 to 2.72 and 2 at 3.08 to 3.17 Å), 4 V (2 at 2.67 to 2.69 and 2 at 3.11 to 3.16 Å) and 6 Mo (4 at 2.67 to 2.73 and 2 at 3.12 to 3.19 Å)", "Mo5": "7 Mo (4 at 2.59 to 2.72 and 3 at 3.12 to 3.18 Å), 4 V (2 at 2.64 to 2.71 and 2 at 3.11 to 3.13 Å) and 3 Ti (1 at 2.71, 1 at 2.74 and 1 at 3.07 Å)", "Mo7": "4 Ti (2 at 2.65, 1 at 2.73 and 1 at 3.11 Å), 3 V (1 at 2.66, 1 at 3.11 and 1 at 3.19 Å) and 7 Mo (4 at 2.67 to 2.71 and 3 at 3.13 to 3.19 Å)", "Mo8": "4 V (3 at 2.60 to 2.69 and 1 at 3.11 Å), 3 Ti (1 at 2.69, 1 at 2.70 and 1 at 3.12 Å) and 7 Mo (3 at 2.69 to 2.75 and 4 at 3.12 to 3.15 Å)", "Mo9": "4 Ti (3 at 2.62 to 2.70 and 1 at 3.10 Å), 7 Mo (3 at 2.67 to 2.71 and 4 at 3.10 to 3.20 Å) and 3 V (1 at 2.68, 1 at 2.70 and 1 at 3.19 Å)", "Mo10": "4 V (3 at 2.63 to 2.74 and 1 at 3.08 Å), 7 Mo (4 at 2.67 to 2.75 and 3 at 3.15 to 3.16 Å) and 3 Ti (1 at 2.73, 1 at 3.08 and 1 at 3.10 Å)"}, "lowest_mixture_of_other_formulas": [{"formula": "TiMo2", "space_group": "I4/mmm", "share_of_atoms": 0.583, "formation_energy_eV_per_atom": -0.147, "structure_is_from": "OQMD"}, {"formula": "V3Mo2", "space_group": "R-3m", "share_of_atoms": 0.37, "formation_energy_eV_per_atom": -0.121, "structure_is_by_analogy": true}, {"formula": "Ti3Mo2", "space_group": "R-3m", "share_of_atoms": 0.046, "formation_energy_eV_per_atom": -0.101, "structure_is_by_analogy": true}], "energy_above_that_mixture_meV_per_atom": 35}, "notes_on_the_results": {"notes": ["The magnetic order is undecided, since the lowest states are too close to rank with confidence. DFT often gives a metal weak moments that the real one lacks, so this one's may not be real."]}, "run_times": {"relaxation_and_ground_state": ["The learned potential PET-OMat, first guess at the structure, which DFT may not use (18 atoms): 11 s on 4 vCPUs (Intel Xeon).", "r²SCAN single point, 23 runs: from 16 s (18 atoms, 120 k-points, light settings) to 4.3 min (18 atoms, 336 k-points, spin-polarised) on 16 vCPUs, summing to 48 min.", "r²SCAN relaxation, 4 runs (spin-polarised): from 2.5 min (18 atoms, 336 k-points, 5 steps) to 5.0 min (18 atoms, 160 k-points, 6 steps) on 16 vCPUs, summing to 16 min.", "r²SCAN single point with band energies, 2 runs (36 atoms, 192 k-points, spin-polarised): 6.5 min (bands at 135 k-points) and 8.4 min (bands at 134 k-points) on 16 vCPUs.", "Together these used 21 vCPU-hours."]}}